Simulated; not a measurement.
{"property": "adsorption energy", "adsorbate": "AlMe3", "adsorbate_name": "trimethylaluminium", "adsorbate_formula": "C3H9Al", "surface": "bare TiC(100)", "series": ["Adsorption of the methylaluminium chlorides on bare TiC(100), changing the number of Cl", "Adsorption of compounds of Al on bare TiC(100), changing the ligands", "Adsorption of the compounds MMe3 on bare TiC(100), changing the central atom M", "Adsorption of AlMe3 on the bare (100) faces of cubic nitrides and carbides, changing the compound"], "definition": "The energy of the slab with one adsorbate, less those of the relaxed clean slab and the free adsorbate, so that a negative one means binding. It has no zero-point, thermal or spin–orbit term.", "method": "Plane-wave PAW DFT, with a dipole correction and Gaussian smearing of 0.2 eV, extrapolated to none. r²SCAN+rVV10 relaxed the slabs at a cutoff of 570 eV with a shifted 2×2 mesh, and their energies are single points with a Γ-centred 3×3 mesh. rev-vdW-DF2 and vdW-DF2 each relaxed the lowest structure and its references again, with no search of its own (so a looser form may be lower in it) and with the slab scaled to its own lattice, at 510 eV (570 for vdW-DF2). The free adsorbate is in a box, at Γ with 0.01 eV of smearing, relaxed from a conformer that the learned potential OrbMol chose. The DFT code's cutoffs are the middle of a smooth edge, and its single points have its search for lower electronic states. The slab's runs have no spin.", "slab": "The slab was cut from the bulk crystal, with 4 atomic layers. The lowest 2 are held at the bulk's places. Its cell has 52 Ti and 52 C, and one adsorbate on one side, which is 0.82 per nm².", "search": "The learned potential PET-MAD with D3 and another learned potential proposed poses from 240 starts and 48 further moves. DFT took a few steps in 10 trials, and went on to relax 4. The search was for the whole molecule, and didn't look for its reactions, whose products may lie much lower. Starts were put in contact, so a barrier may lie between the gas and a structure here.", "known_errors": "Against 5 measured energies of small molecules on RuO₂, IrO₂ and TiN, r²SCAN+rVV10 failed our check. It missed them by 0.47 eV on average (41% of their mean), mostly binding too strongly. The other methods' errors in the energies were 31% in rev-vdW-DF2, 17% in vdW-DF2 and 36% in RPBE. None of those adsorbates had Al. Against the RPA on its own structures, on Cu, Ru, Mo and TiN, r²SCAN+rVV10 bound molecules more strongly by 0.42 eV on average (44%, in 38 cases), and atoms and radicals by 0.45 eV (12%, in 17). rev-vdW-DF2 did so by 21% and 13%. In 70 random cases, two searches that were at least as thorough as this one differed by over 0.05 eV in five (by up to 1.2 eV, or about 50%), and in a sixth only one of them found a minimum with the molecule whole. So a lower structure is missed in a few per cent or more. In 25 cases, 1.3 to 2 times the area moved the energy by 0.02 eV on average (1%), and 0.19 at most. On ten metallic faces two more held layers moved CO's and O's energies by 0.06 eV on average (2%), and by 0.13 at most.", "notes": ["The energies count from a single molecule, but its vapour can be largely dimers or larger clusters, from which it would bind less strongly."], "adsorption_energy_eV": {"r²SCAN+rVV10": -1.92, "rev-vdW-DF2": -1.68, "vdW-DF2": -1.08}, "agreement": "The 3 functionals agree on the sign. They span 0.84 eV, or 44% of r²SCAN+rVV10's value.", "the_same_from_half_of_Al2Me6_eV": {"r²SCAN+rVV10": -1.36, "rev-vdW-DF2": -1.24, "vdW-DF2": -0.86}, "log10_of_the_desorption_rate_per_s": {"about": "Only an estimate, which takes the binding energy for the barrier. Its prefactor of 1e16 per second is assumed, and could be off by two or three powers of ten. Each 0.1 eV of error in the energy is about another, and r²SCAN+rVV10 mostly binds too strongly, so the true rate is probably higher, and may lie outside the range. A reaction may come first.", "150 °C": {"r²SCAN+rVV10": -7, "range_over_the_functionals": [-7, 3]}, "300 °C": {"r²SCAN+rVV10": -1, "range_over_the_functionals": [-1, 7]}}, "in_r²SCAN+rVV10": {"geometry": {"about": "A bond here is a distance within 0.4 Å of the sum of two covalent radii, or 0.3 Å with H.", "binding": "Its Al is bonded to 1 C of the surface; 2 of its C are each bonded to 1 Ti of the surface.", "bonds_to_the_surface": {"adsorbate Al (which had bonds to 3 C) to surface C (which had bonds to 5 Ti)": {"ang": [2.07], "bond_index_ICOBI": [0.57]}, "adsorbate C (which had bonds to 1 Al and 3 H) to surface Ti (which had 5 C among its neighbours)": {"ang": [2.6, 2.6], "bond_index_ICOBI": [0.17, 0.17]}}, "height_of_its_lowest_Al_over_the_outermost_C_and_Ti_ang": 2.13, "its_most_changed_bonds_free_and_adsorbed_ang": {"Al–C": [[1.953, 2.017], [1.953, 2.016], [1.953, 1.978]]}, "angles_free_and_adsorbed_deg": {"at its bonded Al": [[120.0, 120.0, 120.0], [109.4, 109.4, 110.0]]}, "largest_move_in_the_slab_but_for_H_ang": {"Ti": 0.1}, "shortest_distance_to_its_periodic_images_ang": 5.86}, "parts_of_the_energy_eV": {"straining_the_slab": 0.14, "straining_the_adsorbate": 0.8, "between_its_periodic_images_without_the_slab": 0.0, "joining_the_two_in_those_shapes": -2.86}, "rVV10's_term_within_the_whole_eV": -0.48, "bader_charges_e": {"net_on_the_adsorbate's_atoms": 0.06, "at_its_closest_bonds_before_and_after": {"adsorbate Al (which had bonds to 3 C)": [2.35, 2.38], "surface C (which had bonds to 5 Ti)": [-1.74, -2.08], "adsorbate C (which had bonds to 1 Al and 3 H)": [-0.75, -0.76], "surface Ti (which had 5 C among its neighbours)": [1.78, 1.81]}}, "dipole_of_the_free_adsorbate_debye": 0.0, "work_function_clean_and_covered_eV": [4.51, 4.59], "d_band_centre_of_the_clean_site_from_the_fermi_level_eV": {"Ti": 1.78}, "other_relaxed_structures": [{"binding": "It is split into C2H6Al (bonded to the surface's C) and CH3 (bonded to the surface's C and Ti). Within the adsorbate 1 Al–C bond opened.", "energy_from_the_same_zero_eV": -1.89}], "structure": {"about": "In Å, from the slab's nearest atom, with z along the outward normal.", "cell_ang": [[11.016, 0.0, 0.0], [0.0, 11.016, 0.0], [0.0, 0.0, 28.0]], "adsorbate": ["Al -0.26 0.18 2.04", "C -2.04 -0.62 2.54", "H -2.26 0.03 3.41", "H -1.85 -1.63 2.91", "H -3.01 -0.67 2.03", "C -0.24 2.13 2.54", "H -0.94 2.09 3.39", "H -0.55 3.05 2.03", "H 0.76 2.34 2.93", "C 1.19 -0.76 3.00", "H 1.03 -0.63 4.08", "H 1.23 -1.84 2.81", "H 2.20 -0.37 2.78"], "nearest_atoms_of_the_slab": ["C 0.00 0.00 0.00", "Ti -0.43 2.15 -0.05", "Ti -2.15 -0.44 -0.05", "C -0.86 4.26 -0.05", "C -4.26 -0.85 -0.05", "Ti 2.14 0.42 -0.14", "Ti 0.43 -2.14 -0.14", "C -1.71 -2.56 -0.05", "C 1.71 2.56 -0.04", "C 2.55 -1.70 -0.06", "C -2.57 1.71 -0.02", "Ti 1.27 4.67 -0.15", "Ti -3.82 -2.97 -0.15", "Ti -2.98 3.82 -0.15", "Ti -4.67 1.28 -0.15", "C 4.23 0.85 -0.04", "C 0.85 -4.23 -0.04"]}}, "as_the_other_functionals_relaxed_it": {"rev-vdW-DF2": {"lattice_longer_by_percent": 0.0, "bond_from_its_Al_to_C_ang": 2.08}, "vdW-DF2": {"lattice_longer_by_percent": 2.0, "binding": "Its Al is bonded to 1 C of the surface.", "bond_from_its_Al_to_C_ang": 2.14}}, "orbital_levels_from_the_vacuum_eV": {"about": "An empty level within 1.2 eV of the vacuum is left out.", "r²SCAN+rVV10": {"free_adsorbate": {"highest_filled": -6.51}}}, "runs_below": "They are those on the slab with its adsorbate, and any that ran out of memory. The references' had like inputs, and are left out with their warnings. The first steps were stopped after six on purpose, which the DFT code can call a failure.", "run_times": ["relaxations with a learned potential, and not DFT (117 atoms): 29 s on one shared H100.", "search for poses with the learned potential PET-MAD-S 1.6.0 and D3 (117 atoms): 1,859 s on 16 vCPUs (AMD EPYC).", "r²SCAN+rVV10 first steps from several poses in the DFT code, 3 runs (117 atoms): 622 to 1,209 s each on 8 vCPUs (AMD EPYC).", "r²SCAN+rVV10 relaxation, 4 runs (117 atoms): 129 to 640 s each on 8 vCPUs (AMD EPYC, Intel Xeon).", "r²SCAN+rVV10 single point, 2 runs (117 atoms): 369 to 784 s each on 16 vCPUs (AMD EPYC).", "rev-vdW-DF2 relaxation (117 atoms): 194 s on 8 vCPUs (AMD EPYC).", "rev-vdW-DF2 single point (117 atoms): 95 s on 16 vCPUs (AMD EPYC).", "vdW-DF2 relaxation (117 atoms): 380 s on 8 vCPUs (AMD EPYC).", "vdW-DF2 single point (117 atoms): 109 s on 16 vCPUs (AMD EPYC).", "run in the DFT code that needed more memory, 2 runs: 50 to 390 s each on 8 vCPUs (AMD EPYC)."]}